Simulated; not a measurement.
{"formula": "InGa3N4", "space_group": "P3m1", "property": "infrared spectrum", "method": {"name": "r²SCAN, from the harmonic vibrations at Γ and the Born charges", "program": "dft", "known_error": "In our tests of r²SCAN on 200 measured infrared and Raman lines of 41 crystals, half of the frequencies were within 1.6% and nine in ten within 7%, soft ones worst, but no intensity was compared with a measurement."}, "notes": ["By symmetry, the optical modes are 7A1 + 7E, seen in both Raman and infrared spectra.", "Only a few kinds of bond are examined in naming a mode's motion, so it may also stretch others.", "The lines are at their harmonic, transverse frequencies. Stability away from Γ wasn't calculated. Intensities are areas, averaged over directions and for a mole of the formula as it's written. A relative one has the largest as 100. Brackets give the direction of the field that is absorbed. Only the main shares of the kinetic energy are given."], "caution": "Some of these results are doubtful; see the notes after them.", "values": {"infrared_active_lines": 14, "strongest_line_cm-1": 522, "its_intensity_km_per_mol": 2440, "total_intensity_km_per_mol": 7443, "highest_polar_longitudinal_frequency_cm-1": 735, "lines": [{"frequency_cm-1": 79, "symmetry": "E (⊥ c)", "relative_intensity": 0, "raman_active": true, "kinetic_energy": "In 51%, Ga 37%"}, {"frequency_cm-1": 102, "symmetry": "E (⊥ c)", "relative_intensity": 0, "raman_active": true, "kinetic_energy": "Ga 80%"}, {"frequency_cm-1": 133, "symmetry": "E (⊥ c)", "relative_intensity": 0, "raman_active": true, "kinetic_energy": "Ga 86%"}, {"frequency_cm-1": 203, "symmetry": "A1 (∥ c)", "relative_intensity": 0, "raman_active": true, "kinetic_energy": "In 53%, Ga 39%"}, {"frequency_cm-1": 228, "symmetry": "A1 (∥ c)", "relative_intensity": 0, "raman_active": true, "kinetic_energy": "Ga 88%"}, {"frequency_cm-1": 314, "symmetry": "A1 (∥ c)", "relative_intensity": 0, "raman_active": true, "kinetic_energy": "Ga 87%"}, {"frequency_cm-1": 496, "symmetry": "E (⊥ c)", "relative_intensity": 82, "raman_active": true, "kinetic_energy": "N 84%, Ga 16%", "motion": "stretches Ga–N"}, {"frequency_cm-1": 506, "symmetry": "E (⊥ c)", "relative_intensity": 75, "raman_active": true, "kinetic_energy": "N 86%", "motion": "stretches Ga–N"}, {"frequency_cm-1": 512, "symmetry": "E (⊥ c)", "relative_intensity": 5, "raman_active": true, "kinetic_energy": "N 88%", "motion": "stretches Ga–N"}, {"frequency_cm-1": 522, "symmetry": "A1 (∥ c)", "relative_intensity": 100, "raman_active": true, "kinetic_energy": "N 85%", "motion": "stretches Ga–N"}, {"frequency_cm-1": 560, "symmetry": "E (⊥ c)", "relative_intensity": 34, "raman_active": true, "kinetic_energy": "N 91%"}, {"frequency_cm-1": 652, "symmetry": "A1 (∥ c)", "relative_intensity": 9, "raman_active": true, "kinetic_energy": "N 94%"}, {"frequency_cm-1": 696, "symmetry": "A1 (∥ c)", "relative_intensity": 0, "raman_active": true, "kinetic_energy": "N 94%", "motion": "stretches Ga–N"}, {"frequency_cm-1": 725, "symmetry": "A1 (∥ c)", "relative_intensity": 0, "raman_active": true, "kinetic_energy": "N 92%", "motion": "stretches Ga–N"}]}, "structure": {"cell": {"a": 3.267, "c": 10.718}, "sites": [["In", "1a", 0, 0, 0], ["Ga", "1a", 0, 0, 0.4997], ["Ga", "1b", "1/3", "2/3", 0.2605], ["Ga", "1b", "1/3", "2/3", 0.7387], ["N", "1a", 0, 0, 0.2031], ["N", "1a", 0, 0, 0.6814], ["N", "1b", "1/3", "2/3", 0.4422], ["N", "1b", "1/3", "2/3", 0.9181]], "relaxed_in": "r²SCAN", "starting_structure": "a calculated one from the Alexandria database"}, "ground_state": {"method": "r²SCAN", "program": "dft", "energy_above_hull_meV_per_atom": 64, "magnetic_order": "none"}, "notes_on_the_results": {"notes": ["The second strongest line, at 496 cm⁻¹, is 82% as strong as the strongest, so a small error could make them change places.", "The Born charges, as means over directions and each element's atoms, are 2.71 for In, 2.75 for Ga and −2.74 for N.", "The remaining notes are on the crystal's structure and ground state.", "At its size, the gap in r²SCAN is typically 20 to 40% too narrow, by our tests, and can be under half the real one."]}, "run_times": {"this_property": ["r²SCAN DFPT Γ-point phonons, permittivity and Born charges with their ground state (8 atoms, 225 k-points, 972-point k-mesh for the density and further k-points of its own for the field's response): 68 s on 16 vCPUs (AMD EPYC)."]}}